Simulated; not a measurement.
{"formula": "SrNiF4", "space_group": "P2_1/c", "property": "Bader charges", "method": {"name": "r²SCAN+U (U = 2.4 eV on Ni), with Bader's analysis of the density", "program": "our DFT code", "known_error": "In our tests on over 100 crystals, our DFT code's and VASP's mean charges of an element differed by 0.01 e in the median, and by about 0.3 e at most, in perchlorates, where our DFT code's match a calculation with all the electrons."}, "notes": ["A Bader charge is not an oxidation state: in a salt it's usually smaller, and in an alloy it also counts how the atoms share the space.", "Our own script averages the atoms' charges, and gives any maximum of the density on a bond between two like atoms of a non-metal or metalloid to those atoms.", "The remaining notes are on the crystal's structure and ground state.", "In our tests on five chlorides and bromides, the gap in r²SCAN with a U was up to 1.5 eV too narrow. We have tested no fluoride, whose gap may be several eV too narrow.", "r²SCAN+U can choose the wrong magnetic order, or give one to a crystal that really has none."], "structure": {"cell": {"a": 7.529, "b": 5.588, "c": 7.938, "beta": 102.33}, "sites": [["Sr", "4e", 0.1824, 0.2285, 0.4104], ["Ni", "4e", 0.3289, 0.7256, 0.2029], ["F", "4e", 0.1066, 0.5148, 0.1664], ["F", "4e", 0.1626, -0.0002, 0.1384], ["F", "4e", 0.3287, 0.6735, 0.9501], ["F", "4e", 0.4393, 0.0981, 0.7772]], "relaxed_in": "r²SCAN+U (U = 2.4 eV on Ni)", "starting_structure": "a calculated one from the Alexandria database"}, "values": {"mean_charges_e": {"Sr": 1.74, "Ni": 1.49, "F": -0.81}, "mean_basin_volumes_Å3": {"Sr": 16.7, "Ni": 8.8, "F": 14.0}}, "ground_state": {"method": "r²SCAN+U", "program": "our DFT code", "energy_above_hull_meV_per_atom": 20, "magnetic_order": "antiferromagnetic"}, "notes_on_the_results": {"notes": ["The remaining notes are on the crystal's structure and ground state.", "Another structure of this formula, one from the Materials Project in space group Cmc2_1, lies 6 meV per atom below the crystal."]}, "run_times": {"this_property": ["Our DFT code, r²SCAN+U single point with Bader charges (24 atoms, 120 k-points, spin-polarised): 69 s on 16 vCPUs (AMD EPYC)."]}}